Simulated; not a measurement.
{"formula": "Co2Rh3Pt3", "space_group": "Pmmm", "property": "plasma frequency and Fermi velocity", "method": {"name": "r²SCAN", "program": "The DFT code and BoltzTraP2 26.3.1", "known_error": "In our tests on 28 metals, its plasma frequencies missed the measured ones by 13% in the median and were mostly too high, most of all in the magnets Fe and FeSn, at 1.7 and 2.6 times the measured."}, "notes": ["BoltzTraP2 interpolated the bands from 5517 irreducible k-points. The sums over the Fermi surface are at 300 K, without spin–orbit coupling. The plasma frequency is Drude's, unscreened. All electrons are taken to have one mean free path λ, which isn't calculated. Correlations that make electrons heavier are left out.", "These are the figures of the magnetic order that is given, and can change much with that order.", "The remaining notes are on the crystal's structure and ground state.", "r²SCAN puts the magnetic metals Cr, Fe and Co too low in energy beside many of their compounds, so one that has been made can seem unstable, most of all where that element is among its competing phases.", "r²SCAN can give a metal moments that are too large, or that the real one lacks, and can choose the wrong order."], "values": {"plasma_frequency_eV": 6.12, "rms_fermi_velocity_1e5_m_per_s": 4.76, "resistivity_times_mean_free_path_1e-16_ohm_m2": 6.97, "lowest_plasma_frequency_eV": 5.91, "highest_plasma_frequency_eV": 6.47, "resistivity_times_mean_free_path_along_best_axis_1e-16_ohm_m2": 6.45, "resistivity_times_mean_free_path_along_worst_axis_1e-16_ohm_m2": 7.32, "spin_polarisation_of_current_percent": 13}, "structure": {"cell": {"a": 3.84, "b": 3.852, "c": 7.503}, "sites": [["Co", "2q", 0, 0, 0.2453], ["Rh", "1b", 0.5, 0, 0], ["Rh", "1d", 0.5, 0, 0.5], ["Rh", "1e", 0, 0.5, 0], ["Pt", "1g", 0, 0.5, 0.5], ["Pt", "2t", 0.5, 0.5, 0.2478]], "relaxed_in": "r²SCAN", "starting_structure": "a calculated one from the Alexandria database"}, "ground_state": {"method": "r²SCAN", "program": "dft", "energy_above_hull_meV_per_atom": 11, "magnetic_order": "ferromagnetic"}, "notes_on_the_results": {"notes": ["The plasma frequency is 6.47 eV along c, 5.97 along a and 5.91 along b, with a root mean square of 6.12.", "The resistivity times λ is 6.45 × 10⁻¹⁶ Ω m² along c, 7.21 along b and 7.32 along a, with a harmonic mean of 6.97.", "The mean plasma frequency is 4.61 eV for the majority spin and 4.03 eV for the minority spin, which add in squares. In these sums the two spins have 0.35 and 0.53 states per eV and atom, with root-mean-square velocities of 5.67 and 4.05 × 10⁵ m/s. With one relaxation time, the current's spin polarisation is 13%, in favour of the majority spin."]}, "run_times": {"this_property": ["r²SCAN single point with band energies, 25 runs (8 atoms, 800 k-points, spin-polarised): from 18 s (bands at 304 k-points) to 35 s (bands at 460 k-points) on 16 vCPUs (AMD EPYC), summing to 12 min.", "BoltzTraP2, band interpolation and Boltzmann transport, 4 runs (8 atoms): from 11 s (19 bands, 125 irreducible k-points) to 34 s (20 bands, 2,047 irreducible k-points) on 4 vCPUs (AMD EPYC), summing to 71 s.", "BoltzTraP2, band interpolation and Boltzmann transport (8 atoms, 20 bands, 5,517 irreducible k-points): 1.9 min on 32 vCPUs (AMD EPYC).", "Together these used 4.2 vCPU-hours."]}}